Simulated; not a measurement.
{"material": "amorphous SiO₂/largely crystalline HfO₂ with an oxide layer of 50% Nb and 50% Zr", "family": "dipole layers between amorphous silica and largely crystalline hafnia", "design": {"dopant": "Nb", "codopant": "Zr", "share": 50}, "added_cations_1e14_per_cm2": {"Nb": 3.63, "Zr": 3.63}, "method": "Learned potentials made this structure. NEP89 quenched the two films, and PET-MAD relaxed them, and then, with every mass set to 25 u, melted the middle of the stack at 5000 K, held it at 3200 K for 4.5 ps, cooled it to 1400 K in 9 ps and then to 100 K, and relaxed it. r²SCAN at 500 eV (PAW, Γ point, dipole correction) then relaxed it for up to 12 steps, towards 0.12 eV/Å. Atoms tagged 0 stayed where the potentials put them, and those tagged 2 moved as one body. The undoped stacks' and crystalline oxides' values were calculated beforehand in the DFT code, with the same PAW files. A threshold shift is the vacuum step of a blank, which is the same stack with a layer of HfO₂, less this stack's.", "check_against_measurements": "This method missed its check: for six elements, differences between mean shifts were 0.32 V off, where 0.25 was allowed and predicting no change gives 0.44. That supports a large change's direction, and not its size. The other quantities are unchecked. No measured shift was compared for Nb. No measured shift was compared for Zr.", "limits": "There is no silicon channel, gate metal or fixed charge, and the layer was put at the interface by hand. The potentials have no explicit long-range electrostatics. PET-MAD's energies favour large dipoles more than r²SCAN's do, so it probably exaggerates differences between layers. The slab's free faces can set its gap. The melt's height is fixed by an assumed volume for each oxide, which the added thickness mostly repeats.", "note": "This is one small glass. Its step scatters from glass to glass by 0.6 to 1.2 V, depending on the layer, so only the mean of many is a prediction. A state's shares are as the DFT code divides it among the atoms, and another division would give other shares.", "zero_of_the_shifts": "The blank only adds HfO₂ to HfO₂, which should shift nothing, yet its vacuum step lies 0.26 ± 0.05 V from that of the stack with no layer, for an unknown cause. So the zero of these shifts is unsure by about that much, and those from the blank were mostly more negative than the measured ones. This layer's mean shift is negative from the blank and positive from the stack with no layer, so the calculation doesn't show which way it moves a threshold.", "threshold_shift_of_all_cells_V": {"mean": -0.132, "standard_error": 0.067, "cells": 126, "mean_from_the_stack_with_no_layer": 0.133}, "r2SCAN": {"vacuum_step_hafnia_less_silica_eV": -0.618, "slab_gap_eV": 2.298, "highest_filled_state_shares": {"O": 0.94, "Si": 0.0, "Hf": 0.06, "Nb": 0.0, "Zr": 0.0}, "lowest_empty_state_shares": {"O": 0.34, "Si": 0.01, "Hf": 0.02, "Nb": 0.6, "Zr": 0.03}, "threshold_shift_V": -0.764, "largest_force_left_eV_per_angstrom": 0.085, "dopants": {"Nb": {"effective_coordination_number": 4.8, "oxygen_bond_angstrom": 1.935, "share_of_its_oxygens_on_Si": 0.1, "share_of_its_oxygens_on_Hf": 0.8}, "Zr": {"effective_coordination_number": 5.27, "oxygen_bond_angstrom": 2.082, "share_of_its_oxygens_on_Si": 0.27, "share_of_its_oxygens_on_Hf": 0.68}}, "Si_O_Si_bridges": 43, "oxygens_on_one_Si": 9, "O_O_bonds": 0}, "structure_from_the_learned_potentials": {"cell_angstrom": [10.5, 10.5, 30.0], "elements": "O O O O O O O O Si O Si O O O Si O Si O O Si O Si O O Si Si Si O O O Si O O O Si O Si O O O Si O O O O O O O O Si Si Si Si O Si O O O O Si O O Si O Si O Si O O O Si Si Hf O O Hf Hf O O O O Hf O O O O O Hf O Hf O O O O Hf O O Hf O Hf O Hf O O O O O O Hf O O O O Hf Hf Hf O Hf O O Hf O O O Hf O Hf O O O Hf Hf O O Hf O Hf O O O Hf O Hf O O O O Nb O O O O Nb O Zr O Zr O O Nb Nb O O Zr Zr O O O O O", "tags": "00101010110110110010100000011110010101010110100010100010111100111010101121212222121221211112112121121212221122221211212211212212212211211112121111111111111111111111111111", "positions_angstrom": [[5.346, 7.885, 5.754], [6.791, 5.822, 6.155], [6.361, 9.98, 12.385], [0.037, 2.566, 6.97], [8.302, 6.409, 14.556], [3.437, 4.273, 8.389], [8.518, 8.995, 14.339], [1.665, 0.792, 6.002], [2.652, 7.329, 10.684], [5.001, 1.875, 8.042], [1.586, 2.216, 6.764], [6.05, 4.574, 12.47], [0.312, 10.017, 11.575], [2.336, 8.826, 7.5], [6.887, 0.647, 11.404], [1.395, 3.579, 9.466], [7.77, 0.373, 6.603], [4.191, 5.452, 6.13], [9.469, 8.869, 19.382], [1.474, 7.513, 7.977], [0.348, 3.064, 14.882], [8.383, 5.905, 6.424], [7.542, 0.557, 8.198], [5.347, 9.317, 7.95], [9.937, 8.491, 6.214], [5.214, 8.133, 9.065], [2.143, 9.734, 6.139], [9.805, 4.806, 10.152], [8.389, 1.466, 15.301], [3.819, 8.168, 9.92], [9.831, 0.797, 11.646], [5.153, 6.782, 8.15], [8.458, 3.424, 8.289], [1.239, 4.116, 11.936], [2.932, 2.97, 9.204], [5.341, 3.02, 14.587], [5.375, 6.476, 6.553], [3.336, 9.454, 15.137], [8.534, 5.994, 8.049], [2.047, 8.101, 11.99], [9.028, 3.075, 6.791], [5.856, 0.502, 10.169], [7.334, 4.54, 10.276], [8.937, 9.77, 6.304], [10.058, 7.598, 12.729], [9.098, 7.178, 5.677], [3.725, 9.862, 5.698], [1.899, 6.135, 7.197], [8.42, 0.318, 11.028], [8.52, 4.809, 9.16], [6.18, 8.389, 11.965], [2.922, 4.879, 6.958], [5.168, 9.394, 6.322], [10.449, 7.977, 7.668], [5.038, 4.328, 13.693], [0.84, 8.941, 5.435], [6.252, 8.234, 10.3], [10.235, 2.177, 10.918], [0.886, 0.574, 16.502], [0.35, 3.665, 10.636], [6.382, 10.398, 5.889], [2.355, 1.893, 8.15], [0.693, 8.772, 12.594], [3.501, 3.109, 10.74], [6.004, 0.894, 8.646], [8.192, 1.866, 6.095], [2.844, 4.338, 11.68], [2.261, 3.598, 6.166], [1.494, 7.237, 9.56], [8.988, 4.465, 5.94], [7.228, 3.8, 11.718], [8.621, 7.604, 13.507], [3.978, 2.453, 24.14], [1.734, 7.697, 20.928], [2.689, 4.206, 24.51], [6.986, 5.855, 15.906], [1.312, 4.205, 23.04], [0.19, 9.455, 22.743], [7.97, 5.948, 22.549], [7.964, 9.45, 22.549], [8.18, 3.917, 15.603], [3.974, 9.453, 24.14], [4.015, 8.184, 19.946], [5.443, 5.954, 22.742], [5.129, 7.703, 24.561], [9.362, 1.942, 17.616], [2.716, 9.453, 22.557], [2.798, 2.446, 20.379], [6.542, 9.494, 18.766], [2.03, 6.094, 16.766], [1.615, 9.74, 18.57], [7.934, 7.702, 24.501], [6.681, 0.678, 20.829], [3.962, 0.652, 20.269], [1.312, 7.706, 23.042], [9.354, 3.739, 19.825], [2.684, 0.703, 24.512], [2.542, 9.53, 20.447], [4.281, 10.079, 17.822], [3.98, 5.953, 24.138], [6.79, 7.832, 20.93], [6.563, 4.205, 23.035], [1.501, 2.554, 18.72], [10.375, 7.706, 24.565], [5.13, 4.204, 24.562], [2.686, 7.706, 24.513], [2.24, 5.799, 18.833], [3.995, 4.261, 20.533], [9.223, 9.453, 24.133], [2.72, 5.957, 22.556], [0.192, 2.455, 22.744], [5.439, 9.455, 22.745], [6.746, 3.978, 20.89], [9.225, 2.454, 24.133], [5.545, 0.796, 19.027], [10.266, 0.166, 18.46], [5.126, 0.704, 24.564], [1.407, 2.73, 16.682], [7.933, 0.706, 24.498], [10.373, 0.704, 24.562], [0.499, 4.541, 19.247], [5.293, 5.592, 14.695], [7.936, 4.206, 24.51], [6.157, 1.404, 16.832], [6.556, 0.705, 23.032], [7.967, 2.462, 22.55], [7.785, 9.377, 20.459], [0.195, 5.956, 22.749], [10.377, 4.203, 24.564], [1.521, 0.784, 20.91], [1.31, 0.705, 23.04], [9.224, 5.952, 24.136], [1.504, 4.086, 20.919], [7.017, 2.401, 18.876], [6.559, 7.705, 23.032], [4.428, 2.613, 18.648], [3.25, 6.283, 20.45], [7.868, 6.744, 17.487], [0.766, 9.449, 14.07], [2.718, 2.451, 22.558], [5.607, 4.218, 19.336], [5.44, 2.455, 22.744], [8.206, 2.422, 20.543], [3.138, 1.452, 16.402], [5.054, 6.113, 18.958], [7.493, 7.548, 12.365], [0.58, 4.539, 17.178], [2.717, 9.998, 16.767], [9.368, 9.544, 17.02], [4.922, 7.869, 12.842], [9.646, 1.184, 13.246], [6.253, 4.151, 17.163], [7.708, 2.492, 16.945], [3.538, 4.235, 13.13], [9.767, 10.255, 15.12], [8.6, 3.86, 12.661], [5.124, 8.016, 18.194], [2.977, 4.081, 16.441], [2.646, 6.484, 14.912], [9.502, 7.524, 17.957], [9.181, 2.904, 14.215], [3.127, 5.827, 11.087], [5.72, 7.506, 16.205], [4.201, 7.596, 14.732], [4.591, 2.846, 16.423], [3.245, 7.84, 17.15], [0.396, 7.275, 16.74], [6.839, 2.215, 11.812], [9.186, 0.724, 20.066], [10.031, 6.316, 19.191]]}, "structure_after_r2SCAN": {"cell_angstrom": [10.5, 10.5, 30.0], "elements": "O O O O O O O O Si O Si O O O Si O Si O O Si O Si O O Si Si Si O O O Si O O O Si O Si O O O Si O O O O O O O O Si Si Si Si O Si O O O O Si O O Si O Si O Si O O O Si Si Hf O O Hf Hf O O O O Hf O O O O O Hf O Hf O O O O Hf O O Hf O Hf O Hf O O O O O O Hf O O O O Hf Hf Hf O Hf O O Hf O O O Hf O Hf O O O Hf Hf O O Hf O Hf O O O Hf O Hf O O O O Nb O O O O Nb O Zr O Zr O O Nb Nb O O Zr Zr O O O O O", "tags": "00101010110110110010100000011110010101010110100010100010111100111010101121212222121221211112112121121212221122221211212211212212212211211112121111111111111111111111111111", "positions_angstrom": [[5.346, 7.885, 5.754], [6.791, 5.822, 6.155], [6.409, 10.063, 12.379], [0.037, 2.566, 6.97], [8.451, 6.526, 14.458], [3.437, 4.273, 8.389], [8.709, 9.13, 14.294], [1.665, 0.792, 6.002], [2.683, 7.344, 10.669], [5.011, 1.864, 8.009], [1.586, 2.216, 6.764], [6.124, 4.71, 12.441], [0.399, 10.097, 11.507], [2.336, 8.826, 7.5], [6.935, 0.733, 11.41], [1.41, 3.62, 9.435], [7.77, 0.373, 6.603], [4.191, 5.452, 6.13], [9.749, 9.079, 19.307], [1.474, 7.513, 7.977], [0.536, 3.194, 14.789], [8.383, 5.905, 6.424], [7.542, 0.557, 8.198], [5.347, 9.317, 7.95], [9.937, 8.491, 6.214], [5.214, 8.133, 9.065], [2.143, 9.734, 6.139], [9.818, 4.833, 10.132], [8.573, 1.629, 15.241], [3.833, 8.187, 9.901], [9.898, 0.86, 11.609], [5.153, 6.782, 8.15], [8.458, 3.424, 8.289], [1.281, 4.144, 11.918], [2.932, 2.97, 9.204], [5.496, 3.161, 14.54], [5.375, 6.476, 6.553], [3.544, 9.667, 15.036], [8.534, 5.994, 8.049], [2.155, 8.182, 11.953], [9.028, 3.075, 6.791], [5.896, 0.587, 10.182], [7.333, 4.572, 10.253], [8.937, 9.77, 6.304], [10.197, 7.702, 12.676], [9.098, 7.178, 5.677], [3.725, 9.862, 5.698], [1.899, 6.135, 7.197], [8.465, 0.384, 11.035], [8.52, 4.809, 9.16], [6.274, 8.478, 11.927], [2.922, 4.879, 6.958], [5.168, 9.394, 6.322], [10.449, 7.977, 7.668], [5.128, 4.474, 13.679], [0.84, 8.941, 5.435], [6.281, 8.292, 10.267], [10.27, 2.223, 10.846], [1.124, 0.746, 16.407], [0.381, 3.714, 10.614], [6.382, 10.398, 5.889], [2.355, 1.893, 8.15], [0.819, 8.879, 12.543], [3.507, 3.113, 10.737], [6.009, 0.901, 8.643], [8.192, 1.866, 6.095], [2.893, 4.364, 11.679], [2.261, 3.598, 6.166], [1.509, 7.248, 9.561], [8.988, 4.465, 5.94], [7.273, 3.877, 11.717], [8.763, 7.744, 13.444], [4.292, 2.699, 24.048], [2.037, 7.931, 20.835], [3.003, 4.452, 24.418], [7.178, 6.026, 15.86], [1.626, 4.45, 22.948], [0.504, 9.701, 22.652], [8.284, 6.194, 22.458], [8.278, 9.696, 22.457], [8.413, 4.08, 15.54], [4.288, 9.699, 24.049], [4.294, 8.413, 19.832], [5.757, 6.2, 22.65], [5.442, 7.949, 24.469], [9.624, 2.13, 17.513], [3.03, 9.699, 22.466], [3.073, 2.678, 20.287], [6.828, 9.727, 18.673], [2.241, 6.284, 16.683], [1.895, 9.942, 18.482], [8.248, 7.948, 24.41], [6.969, 0.916, 20.742], [4.247, 0.876, 20.191], [1.625, 7.952, 22.95], [9.591, 3.971, 19.659], [2.997, 0.949, 24.42], [2.838, 9.761, 20.364], [4.547, 10.282, 17.73], [4.294, 6.199, 24.046], [7.082, 8.066, 20.826], [6.877, 4.45, 22.943], [1.754, 2.767, 18.625], [10.689, 7.952, 24.473], [5.444, 4.449, 24.471], [3.0, 7.952, 24.422], [2.513, 6.013, 18.732], [4.28, 4.501, 20.466], [9.537, 9.699, 24.041], [3.034, 6.203, 22.465], [0.506, 2.701, 22.652], [5.753, 9.701, 22.653], [7.043, 4.215, 20.8], [9.539, 2.7, 24.042], [5.816, 1.008, 18.952], [10.541, 0.365, 18.394], [5.44, 0.95, 24.473], [1.614, 2.912, 16.597], [8.247, 0.952, 24.406], [10.687, 0.95, 24.47], [0.76, 4.754, 19.153], [5.426, 5.724, 14.69], [8.25, 4.452, 24.419], [6.387, 1.614, 16.784], [6.87, 0.951, 22.941], [8.281, 2.708, 22.458], [8.071, 9.608, 20.377], [0.509, 6.202, 22.657], [10.691, 4.448, 24.472], [1.81, 1.016, 20.807], [1.624, 0.95, 22.948], [9.538, 6.198, 24.044], [1.781, 4.316, 20.814], [7.273, 2.618, 18.802], [6.873, 7.951, 22.94], [4.677, 2.838, 18.602], [3.528, 6.512, 20.348], [8.135, 6.905, 17.397], [0.934, 9.578, 14.004], [3.032, 2.697, 22.466], [5.878, 4.453, 19.275], [5.754, 2.701, 22.653], [8.484, 2.656, 20.454], [3.37, 1.651, 16.363], [5.337, 6.34, 18.872], [7.638, 7.714, 12.296], [0.804, 4.733, 17.077], [2.972, 10.202, 16.677], [9.602, 9.734, 16.964], [5.044, 7.925, 12.805], [9.784, 1.283, 13.198], [6.488, 4.348, 17.102], [7.946, 2.682, 16.887], [3.627, 4.309, 13.113], [9.958, 10.41, 15.057], [8.679, 3.947, 12.597], [5.42, 8.245, 18.112], [3.19, 4.273, 16.365], [2.83, 6.661, 14.827], [9.75, 7.732, 17.874], [9.359, 3.043, 14.145], [3.159, 5.846, 11.065], [5.987, 7.692, 16.125], [4.387, 7.767, 14.726], [4.802, 3.058, 16.397], [3.537, 8.018, 17.014], [0.635, 7.498, 16.643], [6.882, 2.296, 11.824], [9.469, 0.961, 19.974], [10.328, 6.546, 19.106]]}, "run_times": ["melt and quench of 2 cells with the learned potential PET-MAD, 64 runs (170 atoms): 2,002 to 7,638 s each on 4 vCPUs (AMD EPYC, Intel Xeon).", "r²SCAN relaxation, 128 runs (170 atoms): 120 to 1,322 s each on 16 vCPUs (AMD EPYC, Intel Xeon).", "HSE06 single point, 4 runs (170 atoms): 693 to 792 s each on 16 vCPUs (AMD EPYC)."]}